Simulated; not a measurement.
{"material": "amorphous SiO₂/largely crystalline HfO₂ with an oxide layer of 50% Ce and 50% Ge", "family": "dipole layers between amorphous silica and largely crystalline hafnia", "design": {"dopant": "Ge", "codopant": "Ce", "share": 50}, "added_cations_1e14_per_cm2": {"Ce": 3.63, "Ge": 3.63}, "method": "Learned potentials made this structure. NEP89 quenched the two films, and PET-MAD relaxed them, and then, with every mass set to 25 u, melted the middle of the stack at 5000 K, held it at 3200 K for 4.5 ps, cooled it to 1400 K in 9 ps and then to 100 K, and relaxed it. r²SCAN at 500 eV (PAW, Γ point, dipole correction) then relaxed it for up to 12 steps, towards 0.12 eV/Å. Atoms tagged 0 stayed where the potentials put them, and those tagged 2 moved as one body. The undoped stacks' and crystalline oxides' values were calculated beforehand in the DFT code, with the same PAW files. A threshold shift is the vacuum step of a blank, which is the same stack with a layer of HfO₂, less this stack's.", "check_against_measurements": "This method missed its check: for six elements, differences between mean shifts were 0.32 V off, where 0.25 was allowed and predicting no change gives 0.44. That supports a large change's direction, and not its size. The other quantities are unchecked. No measured shift was compared for Ce. No measured shift was compared for Ge.", "limits": "There is no silicon channel, gate metal or fixed charge, and the layer was put at the interface by hand. The potentials have no explicit long-range electrostatics. PET-MAD's energies favour large dipoles more than r²SCAN's do, so it probably exaggerates differences between layers. The slab's free faces can set its gap. The melt's height is fixed by an assumed volume for each oxide, which the added thickness mostly repeats.", "note": "This is one small glass. Its step scatters from glass to glass by 0.6 to 1.2 V, depending on the layer, so only the mean of many is a prediction. A state's shares are as the DFT code divides it among the atoms, and another division would give other shares.", "zero_of_the_shifts": "The blank only adds HfO₂ to HfO₂, which should shift nothing, yet its vacuum step lies 0.26 ± 0.05 V from that of the stack with no layer, for an unknown cause. So the zero of these shifts is unsure by about that much, and those from the blank were mostly more negative than the measured ones.", "threshold_shift_of_all_cells_V": {"mean": -0.392, "standard_error": 0.061, "cells": 122, "mean_from_the_stack_with_no_layer": -0.126}, "r2SCAN": {"vacuum_step_hafnia_less_silica_eV": -1.282, "slab_gap_eV": 1.34, "highest_filled_state_shares": {"O": 0.94, "Si": 0.0, "Hf": 0.04, "Ce": 0.01, "Ge": 0.0}, "lowest_empty_state_shares": {"O": 0.03, "Si": 0.0, "Hf": 0.0, "Ce": 0.97, "Ge": 0.0}, "threshold_shift_V": -0.717, "largest_force_left_eV_per_angstrom": 0.095, "dopants": {"Ce": {"effective_coordination_number": 4.95, "oxygen_bond_angstrom": 2.238, "share_of_its_oxygens_on_Si": 0.2, "share_of_its_oxygens_on_Hf": 0.75}, "Ge": {"effective_coordination_number": 4.21, "oxygen_bond_angstrom": 1.776, "share_of_its_oxygens_on_Si": 0.25, "share_of_its_oxygens_on_Hf": 0.62}}, "Si_O_Si_bridges": 43, "oxygens_on_one_Si": 10, "O_O_bonds": 0}, "HSE06_on_that_structure": {"vacuum_step_hafnia_less_silica_eV": -1.356, "slab_gap_eV": 2.793}, "structure_from_the_learned_potentials": {"cell_angstrom": [10.5, 10.5, 29.0], "elements": "O O O O Si O O Si O O O Si O O Si O O Si O O O O O O O O O O Si O Si O Si O O Si O Si O O O O Si O Si O O Si O O Si Si Si O O Si O O O O O Si Si O Si Si O Si Si Si O O O O O O O O O O O Hf Hf O Hf Hf O O O O O O O O O O O O O Hf O Hf O Hf O O O Hf O O O O Hf O O O O O Hf O Hf O Hf Hf Hf Hf Hf Hf Hf Hf O O O Hf Hf O O Hf O O O Hf O Hf Ce O O O O O Ge O O Ge Ce Ce Ce O O Ge O O O O O Ge O O", "tags": "101111010100111100110011010010011000100010010101010101110000000101001001112111112221212111222121222222121211122211112212112111112122122222221112111111111111111111111111", "positions_angstrom": [[1.003, 1.764, 9.869], [8.316, 8.392, 5.285], [4.297, 1.318, 12.535], [1.094, 0.023, 11.848], [0.18, 1.254, 11.18], [9.863, 9.905, 14.851], [6.318, 6.711, 5.106], [3.91, 4.733, 11.224], [1.421, 1.264, 5.36], [4.429, 1.755, 9.869], [6.534, 1.057, 5.785], [5.37, 5.598, 5.798], [4.431, 9.708, 10.155], [3.987, 5.236, 9.658], [7.723, 0.865, 11.177], [9.281, 0.519, 10.774], [9.181, 1.003, 5.426], [1.27, 0.757, 8.657], [8.838, 4.717, 12.344], [7.742, 2.473, 11.462], [0.269, 9.429, 5.561], [5.67, 9.144, 5.593], [7.225, 0.186, 12.557], [3.567, 7.566, 8.895], [2.613, 5.385, 7.401], [2.883, 3.416, 11.283], [7.86, 4.992, 7.962], [8.038, 2.604, 7.143], [10.142, 0.814, 15.637], [3.978, 0.631, 5.561], [2.709, 4.539, 6.017], [9.216, 6.303, 9.745], [3.915, 8.214, 10.358], [3.137, 3.019, 6.314], [5.168, 0.045, 7.858], [8.206, 8.943, 8.185], [1.269, 9.777, 9.331], [0.126, 0.5, 5.944], [1.202, 4.577, 5.424], [2.591, 0.856, 7.73], [4.961, 7.435, 11.309], [9.595, 8.329, 7.606], [6.825, 8.054, 5.867], [6.088, 5.97, 13.336], [2.78, 1.459, 6.229], [10.306, 2.55, 12.046], [8.992, 4.563, 5.623], [8.99, 7.639, 10.61], [10.44, 6.802, 5.632], [4.382, 7.042, 20.26], [10.389, 5.257, 6.105], [1.179, 9.168, 10.819], [3.793, 6.082, 8.242], [10.429, 8.226, 11.039], [9.38, 3.745, 9.867], [4.206, 2.407, 11.35], [3.939, 5.173, 5.129], [8.042, 10.459, 7.619], [7.034, 8.044, 7.496], [0.086, 0.824, 7.556], [4.993, 6.322, 7.198], [9.786, 8.22, 5.991], [7.77, 4.099, 6.612], [8.18, 8.756, 9.754], [9.235, 4.966, 8.832], [5.2, 0.4, 9.431], [6.305, 4.276, 5.954], [5.329, 0.082, 6.235], [9.043, 3.441, 11.441], [7.97, 1.132, 6.508], [10.423, 5.112, 7.74], [2.493, 8.335, 11.172], [0.9, 2.431, 18.947], [9.455, 3.536, 20.209], [5.73, 7.051, 23.84], [4.422, 6.465, 17.694], [5.89, 9.827, 15.842], [4.07, 3.232, 20.265], [4.698, 0.202, 20.206], [8.282, 3.236, 17.242], [8.493, 1.799, 22.078], [1.773, 8.796, 23.466], [4.359, 0.048, 22.367], [5.834, 3.956, 18.711], [9.606, 3.549, 22.367], [9.666, 5.389, 19.528], [5.771, 5.294, 21.884], [0.121, 5.229, 17.892], [8.923, 1.777, 14.916], [9.498, 7.661, 16.741], [8.172, 7.045, 23.892], [2.92, 0.047, 23.891], [3.244, 5.298, 22.078], [1.799, 6.355, 15.872], [0.479, 7.049, 23.838], [3.533, 3.917, 15.632], [5.73, 3.547, 23.842], [0.522, 8.795, 21.881], [2.921, 3.547, 23.894], [1.772, 5.297, 23.466], [8.172, 0.046, 23.89], [7.025, 8.796, 23.467], [1.994, 10.315, 20.082], [1.773, 1.795, 23.466], [7.586, 1.689, 19.603], [0.521, 5.298, 21.88], [6.336, 5.299, 16.35], [0.57, 8.948, 19.803], [1.572, 8.023, 18.382], [3.243, 1.798, 22.078], [8.495, 8.796, 22.077], [8.492, 5.298, 22.076], [4.268, 5.212, 19.282], [9.941, 7.051, 14.198], [0.186, 3.826, 15.691], [6.786, 8.39, 18.626], [8.171, 3.548, 23.894], [5.771, 1.789, 21.884], [2.845, 7.612, 16.961], [0.52, 1.788, 21.882], [4.284, 0.242, 16.926], [7.927, 5.704, 18.639], [7.023, 1.795, 23.468], [5.27, 8.77, 19.725], [2.4, 1.683, 19.924], [10.44, 5.947, 16.032], [5.715, 1.939, 19.55], [8.086, 6.202, 13.395], [4.358, 3.548, 22.37], [5.106, 4.776, 14.853], [2.921, 7.047, 23.892], [5.771, 8.795, 21.884], [9.765, 10.487, 20.058], [9.609, 0.048, 22.365], [7.024, 5.297, 23.468], [3.243, 8.797, 22.077], [0.48, 3.549, 23.836], [4.358, 7.049, 22.367], [5.731, 0.048, 23.84], [0.48, 0.047, 23.838], [8.586, 5.004, 15.119], [9.446, 1.706, 19.043], [3.147, 1.568, 18.053], [9.609, 7.048, 22.365], [2.713, 10.366, 13.957], [4.532, 6.867, 14.98], [5.742, 1.26, 17.727], [3.612, 5.664, 12.561], [8.133, 7.447, 11.922], [7.556, 7.894, 14.774], [9.213, 8.344, 15.162], [4.051, 1.093, 15.119], [9.804, 0.871, 17.216], [8.984, 3.382, 15.586], [2.03, 3.282, 16.909], [6.132, 1.069, 14.152], [6.186, 7.844, 16.627], [5.205, 3.737, 11.537], [6.223, 3.103, 14.53], [4.61, 7.138, 13.086], [3.992, 8.842, 13.369], [9.912, 7.237, 20.251], [6.723, 0.545, 9.956], [2.672, 4.605, 18.439], [4.301, 8.984, 17.959], [7.131, 4.513, 17.687], [1.152, 1.242, 15.274], [2.789, 9.354, 15.9]]}, "structure_after_r2SCAN": {"cell_angstrom": [10.5, 10.5, 29.0], "elements": "O O O O Si O O Si O O O Si O O Si O O Si O O O O O O O O O O Si O Si O Si O O Si O Si O O O O Si O Si O O Si O O Si Si Si O O Si O O O O O Si Si O Si Si O Si Si Si O O O O O O O O O O O Hf Hf O Hf Hf O O O O O O O O O O O O O Hf O Hf O Hf O O O Hf O O O O Hf O O O O O Hf O Hf O Hf Hf Hf Hf Hf Hf Hf Hf O O O Hf Hf O O Hf O O O Hf O Hf Ce O O O O O Ge O O Ge Ce Ce Ce O O Ge O O O O O Ge O O", "tags": "101111010100111100110011010010011000100010010101010101110000000101001001112111112221212111222121222222121211122211112212112111112122122222221112111111111111111111111111", "positions_angstrom": [[1.018, 1.762, 9.869], [8.316, 8.392, 5.285], [4.299, 1.27, 12.493], [1.064, 0.01, 11.822], [0.166, 1.249, 11.155], [9.87, 9.758, 14.664], [6.318, 6.711, 5.106], [3.879, 4.696, 11.202], [1.421, 1.264, 5.36], [4.4, 1.728, 9.848], [6.534, 1.057, 5.785], [5.37, 5.598, 5.798], [4.461, 9.679, 10.162], [3.966, 5.213, 9.647], [7.719, 0.843, 11.151], [9.276, 0.518, 10.732], [9.181, 1.003, 5.426], [1.27, 0.757, 8.657], [8.81, 4.708, 12.242], [7.732, 2.444, 11.458], [0.269, 9.429, 5.561], [5.67, 9.144, 5.593], [7.221, 0.122, 12.507], [3.535, 7.557, 8.896], [2.613, 5.385, 7.401], [2.866, 3.371, 11.274], [7.86, 4.992, 7.962], [8.038, 2.604, 7.143], [10.109, 0.678, 15.436], [3.978, 0.631, 5.561], [2.709, 4.539, 6.017], [9.219, 6.292, 9.752], [3.907, 8.198, 10.352], [3.137, 3.019, 6.314], [5.168, 0.045, 7.858], [8.206, 8.943, 8.185], [1.264, 9.767, 9.314], [0.126, 0.5, 5.944], [1.202, 4.577, 5.424], [2.591, 0.856, 7.73], [4.927, 7.36, 11.272], [9.595, 8.329, 7.606], [6.825, 8.054, 5.867], [6.049, 5.927, 13.306], [2.78, 1.459, 6.229], [10.294, 2.541, 12.024], [8.992, 4.563, 5.623], [8.978, 7.629, 10.602], [10.44, 6.802, 5.632], [4.392, 6.858, 20.078], [10.389, 5.257, 6.105], [1.159, 9.157, 10.794], [3.793, 6.082, 8.242], [10.421, 8.209, 11.04], [9.374, 3.707, 9.822], [4.196, 2.378, 11.329], [3.939, 5.173, 5.129], [8.042, 10.459, 7.619], [7.034, 8.044, 7.496], [0.086, 0.824, 7.556], [4.993, 6.322, 7.198], [9.786, 8.22, 5.991], [7.77, 4.099, 6.612], [8.183, 8.758, 9.753], [9.235, 4.966, 8.832], [5.196, 0.385, 9.425], [6.305, 4.276, 5.954], [5.329, 0.082, 6.235], [9.032, 3.408, 11.388], [7.97, 1.132, 6.508], [10.423, 5.112, 7.74], [2.488, 8.36, 11.181], [0.873, 2.201, 18.747], [9.486, 3.309, 20.029], [5.731, 6.833, 23.641], [4.377, 6.218, 17.556], [5.813, 9.692, 15.642], [4.066, 3.02, 20.087], [4.678, -0.012, 20.002], [8.23, 3.069, 17.043], [8.494, 1.582, 21.878], [1.774, 8.579, 23.267], [4.36, -0.17, 22.168], [5.776, 3.759, 18.489], [9.607, 3.332, 22.168], [9.703, 5.159, 19.364], [5.772, 5.076, 21.685], [0.077, 4.966, 17.676], [8.902, 1.637, 14.717], [9.615, 7.514, 16.634], [8.173, 6.828, 23.693], [2.921, -0.171, 23.691], [3.244, 5.08, 21.879], [1.821, 6.076, 15.724], [0.48, 6.832, 23.639], [3.562, 3.779, 15.632], [5.731, 3.329, 23.642], [0.523, 8.578, 21.682], [2.921, 3.329, 23.695], [1.773, 5.079, 23.267], [8.172, -0.171, 23.691], [7.026, 8.578, 23.268], [1.96, 10.1, 19.888], [1.774, 1.577, 23.267], [7.555, 1.588, 19.403], [0.522, 5.08, 21.681], [6.354, 5.22, 16.221], [0.54, 8.716, 19.596], [1.605, 7.781, 18.224], [3.244, 1.581, 21.878], [8.496, 8.579, 21.878], [8.493, 5.08, 21.877], [4.235, 5.019, 19.156], [9.953, 6.928, 14.065], [0.173, 3.636, 15.482], [6.788, 8.213, 18.435], [8.172, 3.331, 23.694], [5.772, 1.571, 21.685], [2.856, 7.38, 16.774], [0.521, 1.571, 21.683], [4.199, 0.056, 16.813], [7.927, 5.473, 18.557], [7.024, 1.578, 23.269], [5.28, 8.572, 19.558], [2.358, 1.462, 19.785], [10.443, 5.766, 15.839], [5.676, 1.755, 19.341], [8.051, 6.143, 13.316], [4.358, 3.331, 22.171], [5.074, 4.642, 14.78], [2.921, 6.829, 23.692], [5.772, 8.577, 21.684], [9.727, 10.269, 19.859], [9.61, -0.17, 22.166], [7.024, 5.079, 23.269], [3.244, 8.58, 21.878], [0.481, 3.331, 23.637], [4.359, 6.831, 22.168], [5.731, -0.169, 23.64], [0.48, -0.17, 23.639], [8.568, 4.88, 14.983], [9.413, 1.496, 18.87], [3.145, 1.418, 17.92], [9.61, 6.83, 22.166], [2.658, 10.256, 13.866], [4.459, 6.782, 14.954], [5.729, 1.01, 17.541], [3.566, 5.613, 12.546], [8.094, 7.438, 11.896], [7.591, 7.803, 14.728], [9.263, 8.209, 15.079], [3.984, 0.973, 15.036], [9.761, 0.703, 17.008], [8.953, 3.24, 15.41], [1.952, 3.176, 16.844], [6.075, 0.929, 14.111], [6.144, 7.695, 16.462], [5.185, 3.712, 11.522], [6.209, 3.003, 14.5], [4.588, 7.07, 13.047], [4.062, 8.782, 13.324], [9.917, 7.018, 20.059], [6.719, 0.555, 9.928], [2.57, 4.439, 18.428], [4.318, 8.746, 17.764], [7.111, 4.354, 17.542], [1.128, 1.081, 15.081], [2.721, 9.186, 15.765]]}, "run_times": ["melt and quench of 2 cells with the learned potential PET-MAD, 64 runs (168 atoms): 2,917 to 5,629 s each on 4 vCPUs (AMD EPYC, Intel Xeon).", "r²SCAN relaxation, 128 runs (168 atoms): 474 to 12,619 s each on 16 vCPUs (AMD EPYC, Intel Xeon).", "HSE06 single point, 4 runs (168 atoms): 518 to 1,249 s each on 16 vCPUs (AMD EPYC, Intel Xeon)."]}